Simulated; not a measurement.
{"formula": "CaScAgAu", "space_group": "P4mm", "property": "orbital make-up of the electronic states", "method": {"name": "r²SCAN, with Löwdin's projections of the states", "program": "our DFT code", "known_error": "In our tests on 61 crystals, our DFT code and VASP agreed within 0.05 eV on a centre and 1 point on a share nine times in ten, but another choice of orbitals often changes a share by 10 to 60% of itself, and typically moves a centre by 0.1 eV, or by 0.3 for an early metal's d and 0.7 for a metal's p."}, "notes": ["Our DFT code projects the states on free atoms' orbitals, made orthogonal by Löwdin's method, and our own script averages over energy, so counts and shares are approximate.", "A shell's centre is the mean energy of the middle 80% of its filled states, over all its element's atoms, and its marks are the means around their 10% and 90% points. Its count includes its share of the bonds, so a formally empty shell has one too.", "Energies are from the Fermi level, and states are counted down to −12 eV, or −17 for Sc 3d. A shell may have gaps between its marks, so its centre is a mean and needn't be a level. Weight in a distant band can pull a mark far out, and the centre too.", "Densities of states are of both spins, and are converged to about 5%, except beside narrow peaks and in dips. Those at the Fermi level are averaged over about 0.1 eV, so beside a steep edge they take in its tail.", "The empty d shell of Ca is projected on for the shares, and not for the counts.", "The d shells of Ca and Sc are wide enough to take in part of the neighbours' states, so their weight in the filled states and at the Fermi level can be too high.", "These states are calculated without spin–orbit coupling, which would split Au 5d."], "caution": "Some of these results are doubtful; see the notes after them.", "values": {"filled_shells": {"Sc 3d": {"electrons_per_atom": 1.9, "centre_eV": -2.1, "lower_mark_eV": -5.6, "upper_mark_eV": -0.2}, "Ag 4d": {"electrons_per_atom": 9.8, "centre_eV": -5.15, "lower_mark_eV": -5.7, "upper_mark_eV": -4.5}, "Au 5d": {"electrons_per_atom": 9.7, "centre_eV": -5.07, "lower_mark_eV": -5.8, "upper_mark_eV": -4.2}}, "states_at_the_fermi_level_per_eV_per_atom": 0.7, "mean_states_per_eV_per_atom_in_ranges_from_the_fermi_level": {"−1.5 to 0 eV": 0.46, "−0.3 to 0 eV": 0.71, "0 to 0.3 eV": 0.65, "0 to 1.5 eV": 0.78}, "shares_at_the_fermi_level_percent": {"Sc 3d": 35, "Ca 3d": 20, "Au 5d": 3, "Ag 4d": 2, "the rest": 40}, "states_at_the_fermi_level_per_eV_per_atom_of_its_element": {"Ca 3d": 0.58, "Sc 3d": 1.0, "Ag 4d": 0.049, "Au 5d": 0.076}}, "structure": {"cell": {"a": 3.487, "c": 7.198}, "sites": [["Ca", "1a", 0, 0, 0], ["Sc", "1a", 0, 0, 0.4843], ["Ag", "1b", 0.5, 0.5, 0.7086], ["Au", "1b", 0.5, 0.5, 0.2847]], "relaxed_in": "r²SCAN", "starting_structure": "a calculated one from the Alexandria database"}, "ground_state": {"method": "r²SCAN", "program": "our DFT code", "energy_above_hull_meV_per_atom": 27, "magnetic_order": "none"}, "notes_on_the_results": {"notes": ["Within 1.5 eV of the Fermi level the density of states, per eV and atom and averaged over about 0.1 eV, is highest (1.22) at +1.30 eV. Within 1.5 eV of the Fermi level it is lowest (0.24) at −1.35 eV.", "The rest of the states lies in shells that aren't named, such as most elements' outer s, or in no orbital, as between the atoms. At the Fermi level it is so large that the named shells are a poor description. Most metals' empty p shells aren't projected on, so their neighbours' counts and shares take in part of that weight."]}, "run_times": {"this_property": ["Our DFT code, r²SCAN single point with density of states, 2 runs (4 atoms, 500 k-points, 3,249-point k-mesh for the density of states): 31 to 36 s each on 4 vCPUs (AMD EPYC).", "Of these, the runs added for the analysis of the shells (methods run: r²SCAN) used 2.4 vCPU-minutes.", "Of these, the runs added for the analysis of the Fermi level (methods run: r²SCAN) used 2.1 vCPU-minutes.", "A calculation may also rest on runs that weren't added for it."]}}